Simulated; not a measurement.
{"formula": "BaRuZn2Ga", "space_group": "P4/mmm", "property": "surface energy and work function", "of": {"face": "(1 1 0)", "termination": "half a plane of Zn, with BaRuGa at 1.73 Å beneath it as cut"}, "method": {"name": "r²SCAN on a slab", "program": "dft", "known_error": "In our r²SCAN tests, work functions were 0.2 eV too low on average and up to 0.7 (37 faces of 16 crystals), and five elements' mean surface energies within 21% of measurement; compounds' are untested."}, "notes": ["The surface stress is rough: in our test on one face of a metal, it went from 0.8 to 1.9 N/m with the mesh and the thickness.", "The cut leaves half of one plane on each side, and a face that ends in a whole plane can have very different values.", "The cut breaks 12.1 Ba–Zn (3.42 Å), 6.0 Ba–Ga (3.47 Å) and 6.0 Ru–Zn (2.45 Å) bonds per nm², for the two new faces together.", "The slab is bare and stoichiometric. A learned potential (PET-OMat) chose its cut and starting positions, from which r²SCAN relaxed it, with its middle held. A reconstruction may have been missed, and no other thickness was tried."], "structure": {"cell": {"a": 4.905, "c": 4.776}, "sites": [["Ba", "1a", 0, 0, 0], ["Ru", "1d", 0.5, 0.5, 0.5], ["Zn", "2e", 0, 0.5, 0.5], ["Ga", "1c", 0.5, 0.5, 0]], "relaxed_in": "r²SCAN", "starting_structure": "a calculated one from the Open Quantum Materials Database", "slab": {"atoms": 40, "thickness_A": 13.9, "surface_cell": {"a": 6.94, "b": 9.55, "gamma": 90.0}}}, "values": {"surface_energy_J_per_m2": 1.05, "work_function_eV": 3.53, "tensile_surface_stress_averaged_over_directions_N_per_m": 0.4, "outer_atoms_move_out_from_slab_middle_A": {"Zn": -0.51}}, "ground_state": {"method": "r²SCAN", "program": "dft", "energy_above_hull_meV_per_atom": 0, "magnetic_order": "none"}, "notes_on_the_results": {"notes": ["Another cut of this face gives 1.07 J/m², as the mean of its two sides."]}, "run_times": {"this_property": ["The learned potential PET-OMat, first guess at the structure, which DFT may not use (5 atoms): 13 s on 4 vCPUs (AMD EPYC).", "The learned potential PET-OMat, screening and relaxations of candidate slabs, 3 runs (at most 112 atoms): from 51 s (1 face) to 3.2 min (12 faces) on 16 vCPUs, summing to 4.9 min.", "r²SCAN relaxation in a fixed cell, 6 runs (cell with vacuum): from 14 s (15 atoms, 64 k-points, 4 steps) to 2.1 min (40 atoms, 24 k-points, 6 steps) on 16 vCPUs, summing to 4.9 min.", "r²SCAN single point, 8 runs: from 9 s (10 atoms, 896 k-points) to 86 s (30 atoms, 64 k-points, cell with vacuum) on 16 vCPUs, summing to 5.5 min.", "r²SCAN single point, 4 runs: from 13 s (5 atoms, 2,016 k-points) to 31 s (15 atoms, 144 k-points, cell with vacuum) on 4 vCPUs (AMD EPYC), summing to 86 s.", "Together these used 4.2 vCPU-hours.", "These runs were for 6 cuts of its faces together."]}}